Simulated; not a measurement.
{"formula": "Ba3MgSn3", "space_group": "C2/m", "property": "electric field gradients and quadrupole couplings", "method": {"name": "r²SCAN", "program": "dft", "known_error": "In our tests on 74 crystals, 83 quadrupole couplings of various elements lay typically 10% from the measured ones, and within 25% four times in five, though small ones can be far off."}, "notes": ["The gradients are for atoms at rest. Vzz is the tensor's principal value of largest size. A coupling is the size of eQVzz/h, for the isotope's tabulated quadrupole moment Q (Stone, IAEA, INDC(NDS)-0833, 2021). A site's number counts its element's sites in the structure's order.", "Spin–orbit coupling is left out, which can move the gradients at and beside Sn. In our tests it moved some heavy elements' by next to nothing, and Bi's in Bi₂Se₃ by over half."], "structure": {"cell": {"a": 12.547, "b": 5.281, "c": 16.691, "beta": 111.45}, "sites": [["Ba", "4i", 0.0284, 0, 0.3798], ["Ba", "4i", 0.095, 0, 0.9217], ["Ba", "4i", 0.2451, 0, 0.2251], ["Mg", "4i", 0.2598, 0, 0.5937], ["Sn", "4i", 0.371, 0, 0.4594], ["Sn", "4i", 0.3896, 0, 0.9238], ["Sn", "4i", 0.4513, 0, 0.7662]], "relaxed_in": "r²SCAN", "starting_structure": "a calculated one from the Alexandria database"}, "values": {"sites": {"Ba1": {"Vzz_1e21_V_per_m2": 10.7, "asymmetry": 0.14, "isotope": "137Ba", "quadrupole_coupling_size_MHz": 61.3, "highest_NQR_line_MHz": 30.8}, "Ba2": {"Vzz_1e21_V_per_m2": 2.65, "asymmetry": 0.6, "isotope": "137Ba", "quadrupole_coupling_size_MHz": 15.1, "highest_NQR_line_MHz": 8.02}, "Ba3": {"Vzz_1e21_V_per_m2": -4.13, "asymmetry": 0.44, "isotope": "137Ba", "quadrupole_coupling_size_MHz": 23.6, "highest_NQR_line_MHz": 12.2}, "Mg": {"Vzz_1e21_V_per_m2": 0.46, "asymmetry": 0.59, "Vzz_axis": "along b", "isotope": "25Mg", "quadrupole_coupling_size_MHz": 2.19, "highest_NQR_line_MHz": 0.62}, "Sn1": {"Vzz_1e21_V_per_m2": 18.6, "asymmetry": 0.38}, "Sn2": {"Vzz_1e21_V_per_m2": -21.2, "asymmetry": 0.61}, "Sn3": {"Vzz_1e21_V_per_m2": 17.3, "asymmetry": 0.72}}}, "ground_state": {"method": "r²SCAN", "program": "dft", "energy_above_hull_meV_per_atom": 33, "magnetic_order": "none"}, "notes_on_the_results": {"notes": ["At Ba1, Ba2, Ba3, Sn1, Sn2 and Sn3, a coarser mesh of k-points may change the gradient by up to a quarter, or by 0.04 × 10²¹ V/m² where it is small."]}, "run_times": {"this_property": ["r²SCAN single point with electric field gradients, 2 runs (14 atoms): 18 s (200 k-points) and 27 s (400 k-points) on 16 vCPUs (AMD EPYC)."]}}